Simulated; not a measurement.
{"formula": "Ce6CoBr10", "space_group": "P-1", "property": "orbital make-up of the electronic states", "method": {"name": "r²SCAN+rVV10, with Löwdin's projections of the states", "program": "our DFT code", "known_error": "In our tests on 61 crystals, our DFT code and VASP agreed within 0.05 eV on a centre and 1 point on a share nine times in ten, but another choice of orbitals often changes a share by 10 to 60% of itself, and typically moves a centre by 0.1 eV, or by 0.3 for an early metal's d and 0.7 for a metal's p."}, "notes": ["Our DFT code projects the states on free atoms' orbitals, made orthogonal by Löwdin's method, and our own script averages over energy, so counts and shares are approximate.", "A shell's centre is the mean energy of the middle 80% of its filled states, over all its element's atoms, and its marks are the means around their 10% and 90% points. Its count includes its share of the bonds, so a formally empty shell has one too.", "Energies are from the valence-band top, and states are counted down to −12 eV, or −17 for Ce 5d and Br 4p. A shell may have gaps between its marks, so its centre is a mean and needn't be a level. Weight in a distant band can pull a mark far out, and the centre too.", "The shares of the highest filled and the lowest empty state are means over any states that are degenerate with them. Those within 0.3 eV can differ, since a flatter band nearby can outweigh that state.", "The rest of the states lies in shells that aren't named, such as most elements' outer s, or in no orbital, as between the atoms. Most metals' empty p shells aren't projected on, so their neighbours' counts and shares take in part of that weight.", "The d shell of Ce is wide enough to take in part of the neighbours' states, so its weight in the filled states can be too high.", "These states are calculated without spin–orbit coupling, which would split Br 4p and Ce 4f.", "The remaining notes are on the crystal's structure and ground state.", "r²SCAN leaves the 4f electron of trivalent Ce at the Fermi level, which can make an insulator a metal. A partly filled 4f shell has several states in r²SCAN, and a calculation can end in one that is up to 0.1 eV per atom above the lowest.", "Beside the open 4f shell of trivalent Ce, Eu or Yb, the gap in r²SCAN+rVV10 usually opens at the 4f levels, and was 4 to 8 times too narrow in our tests on five oxides.", "r²SCAN+rVV10 can choose the wrong magnetic order, or give one to a crystal that really has none."], "caution": "The crystal's structure or ground state is in some doubt; see the notes after the results.", "structure": {"cell": {"a": 7.644, "b": 9.095, "c": 9.572, "alpha": 111.99, "beta": 107.72, "gamma": 97.26}, "sites": [["Ce", "2i", 0.0149, 0.8823, 0.679], ["Ce", "2i", 0.117, 0.77, 0.0398], ["Ce", "2i", 0.3865, 0.2116, 0.1578], ["Co", "1a", 0, 0, 0], ["Br", "2i", 0.1006, 0.8324, 0.3689], ["Br", "2i", 0.1785, 0.6147, 0.7222], ["Br", "2i", 0.2635, 0.4711, 0.0722], ["Br", "2i", 0.3932, 0.2897, 0.486], ["Br", "2i", 0.4464, 0.0772, 0.8264]], "relaxed_in": "r²SCAN+rVV10", "starting_structure": "a guess, made by putting other elements into another crystal's structure, and relaxing or resizing it with learned potentials"}, "values": {"filled_shells": {"Ce 5d": {"electrons_per_atom": 1.8, "centre_eV": -3.1, "lower_mark_eV": -7.0, "upper_mark_eV": -0.2}, "Ce 4f": {"electrons_per_atom": 1.2, "centre_eV": -0.63, "lower_mark_eV": -2.2, "upper_mark_eV": -0.3}, "Co 3d": {"electrons_per_atom": 7.7, "centre_eV": -2.12, "lower_mark_eV": -2.6, "upper_mark_eV": -1.5}, "Br 4p": {"electrons_per_atom": 5.3, "centre_eV": -4.99, "lower_mark_eV": -5.9, "upper_mark_eV": -4.1}}, "shares_within_0.3_eV_of_the_valence_band_top_percent": {"Ce 5d": 63, "Ce 4f": 17, "Br 4p": 4, "the rest": 15}, "shares_within_0.3_eV_of_the_conduction_band_bottom_percent": {"Ce 4f": 92, "Ce 5d": 5, "Br 4p": 1, "Co 3d": 1, "the rest": 1}, "shares_of_the_highest_filled_state_percent": {"Ce 5d": 42, "Ce 4f": 41, "Br 4p": 5, "the rest": 12}, "shares_of_the_lowest_empty_state_percent": {"Ce 4f": 82, "Ce 5d": 13, "Co 3d": 3, "Br 4p": 1, "the rest": 2}, "other_spins_edge_below_the_valence_band_top_eV": 0.11, "other_spins_edge_above_the_conduction_band_bottom_eV": 0.27, "top_and_bottom_have_opposite_spins": false}, "ground_state": {"method": "r²SCAN+rVV10", "program": "our DFT code", "energy_above_hull_meV_per_atom": 14, "magnetic_order": "ferrimagnetic", "kind_of_order_is_decided_in_this_method": false}, "notes_on_the_results": {"notes": ["The remaining notes are on the crystal's structure and ground state.", "One compound that might be among its lowest competing phases, Ce₇CoBr₁₂ (from Alexandria, space group R-3, with 20 atoms in its primitive cell), went uncalculated, so the energy above the hull may be too low.", "The magnetic order is undecided, since the lowest states are too close to rank with confidence."]}, "run_times": {"this_property": ["Our DFT code, r²SCAN+rVV10 single point with density of states (17 atoms, 4×4×4 k-mesh, 392-point k-mesh for the density of states, spin-polarised): 24 min on 16 vCPUs (Intel Xeon)."]}}